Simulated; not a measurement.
{"formula": "ZnTa2O6", "space_group": "Imm2", "property": "large polarons", "method": {"name": "r²SCAN, by Fröhlich's model and Feynman's solution of it, from the band masses, the Born charges and the vibrations at Γ", "program": "dft", "known_error": "In our tests on six simple semiconductors and halides, the electrons' coupling lay within 20% of the value that follows from measurements in five (listed by Devreese, arXiv:cond-mat/0004497) and was half of it in CuCl (whose measured phonon we took from memory), and holes, edges of d or f bands and compounds of Pb, Bi or Po weren't tested."}, "notes": ["Spin–orbit coupling is left out. Where an edge is made of the levels of Ta, other than s levels, it can change that carrier's mass severalfold, and the other values change with the mass.", "Masses are in electron masses, at the polar phonons' energy from each band edge, and α is the Fröhlich coupling. The model leaves out short-range forces, which can trap a carrier whatever its α.", "Here k is in the reciprocal vectors of the cell that is given.", "The remaining notes are on the crystal's structure and ground state.", "In a wide-gap oxide of Ti, V, Nb, Ta, Mo or W, the gap in r²SCAN is typically 0 to 15% below the measured edge of absorption, by our tests."], "caution": "Some of these results are doubtful; see the notes after them.", "structure": {"cell": {"a": 5.625, "b": 7.483, "c": 5.152}, "sites": [["Zn", "2a", 0, 0, 0], ["Ta", "4d", 0, 0.2562, 0.468], ["O", "2a", 0, 0, 0.6196], ["O", "2b", 0, 0.5, 0.352], ["O", "8e", 0.2277, 0.1842, 0.1815]], "relaxed_in": "r²SCAN", "starting_structure": "a calculated one from the Alexandria database"}, "values": {"electron_frohlich_coupling": null, "electron_polaron_binding_meV": null, "electron_polaron_mass_m_e": null, "hole_frohlich_coupling": 3.51, "hole_polaron_binding_meV": 286, "hole_polaron_mass_m_e": 5.4, "mean_longitudinal_polar_phonon_meV": 78}, "ground_state": {"method": "r²SCAN", "program": "dft", "energy_above_hull_meV_per_atom": 47, "magnetic_order": "none"}, "notes_on_the_results": {"notes": ["ε∞ is 5.10 and ε₀ is 87.3, and 1/ε∞ − 1/ε₀, as a mean over directions, is 0.182. The longitudinal polar modes that screen most lie between 42 and 104 meV.", "Electrons, at Γ: the conductivity mass is 0.99, and α uses ⟨√m⟩² = 0.93. Summed over the polar modes, α is 2.38, and with a mean phonon of 78 meV the length √(ħ/2mω) is 7.3 Å. The polaron is bound by 192 meV, and its mass is 1.6. None of these numbers for the electrons counts as a value, since in r²SCAN another valley at a point near k = (0.38, 0, 0.38), or a flat stretch of the band, lies within 0.05 eV of their edge, and the model leaves that out.", "Holes, at a point near k = (0, 0.29, 0): the conductivity mass is 2.3, and α uses ⟨√m⟩² = 2.0. Summed over the polar modes, α is 3.51, and with a mean phonon of 77 meV the length √(ħ/2mω) is 5.0 Å. The polaron is bound by 286 meV, and its mass is 5.4. So heavy a carrier, with so short a length, may really be a small polaron, which this model doesn't describe. At 0.31 Å⁻¹ from this edge the band is still within 0.04 eV of it, where even the heaviest fitted mass would put it 0.12 eV away. So the band is flatter along that way than the model takes it to be, or has another valley there, and these carriers' values are rough.", "Each band within 0.12 eV of an edge is calculated out to 0.4 Å⁻¹ from it, and interpolated smoothly between the calculated directions. The conductivity mass is from the carriers' mean squared speed in those bands, by Boltzmann's weights. Their kT is set to two fifths of the phonons' energy, so that a parabolic band's current would be carried at that energy.", "For the coupling and the range of masses, a band is taken as a parabola in each direction, which understates α and the polaron's mass where it flattens further out. Where it doesn't reach the phonons' energy, the parabola is fitted where it comes nearest to that, and is rough. In the coupling, a split-off band counts by its Boltzmann factor at 300 K, or is left out if it's over 0.04 eV away and flat in some direction. A polaron's mass is the conductivity mass times the factor that Feynman's whole solution gives for the ellipsoid that best fits its band.", "The remaining notes are on the crystal's structure and ground state.", "The crystal lies 47 meV per atom above another structure of this formula, a measured one (COD 2002311) in space group Pbcn."]}, "run_times": {"this_property": ["r²SCAN DFPT Γ-point phonons, permittivity and Born charges with their ground state (9 atoms, 75 k-points, further k-points of its own for the field's response): 25 s on 16 vCPUs (Intel Xeon).", "r²SCAN DFPT Γ-point phonons with their ground state (9 atoms, 7×7×7 k-mesh): 43 s on 16 vCPUs (Intel Xeon).", "r²SCAN single point with band energies, 5 runs (9 atoms, 75 k-points): from 6 s (bands at 10 k-points) to 21 s (bands at 98 k-points) on 4 vCPUs (Intel Xeon), summing to 60 s.", "Together these used 22 vCPU-minutes."]}}